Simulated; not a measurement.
{"formula": "RaCa6O(PO4)4", "space_group": "R-3m", "property": "band gap", "method": {"name": "HSE06, without phonons or spin–orbit coupling, but for the values that name the coupling", "program": "dft"}, "notes": ["The change that spin–orbit coupling makes to the gap is from HSE06 made self-consistent with it.", "Coordinates of k are in the reciprocal axes of the conventional cell.", "The remaining notes are on the crystal's structure and ground state.", "Nearly all the compounds of Ra from which the hull is built are copies of like elements' compounds, so a missing competing phase is likelier than usual."], "values": {"band_gap_eV": 6.04, "gap_type": "indirect, but nearly direct", "valence_top_at": "zone-boundary point k = (0, 0.5, 1)", "conduction_bottom_at": "Γ", "least_direct_gap_eV": 6.05, "least_direct_gap_at": "Γ", "band_gap_with_spin_orbit_eV": 6.04, "gap_type_with_spin_orbit": "direct, or nearly so", "least_direct_gap_with_spin_orbit_eV": 6.04}, "structure": {"cell": {"a": 7.122, "c": 25.106}, "sites": [["Ra", "3a", 0, 0, 0], ["Ca", "18h", 0.1552, 0.8448, 0.4364], ["P", "6c", 0, 0, 0.1341], ["P", "6c", 0, 0, 0.3166], ["O", "3b", 0, 0, 0.5], ["O", "6c", 0, 0, 0.1957], ["O", "6c", 0, 0, 0.3787], ["O", "18h", 0.1166, 0.8834, 0.7054], ["O", "18h", 0.1185, 0.8815, 0.1156]], "relaxed_in": "r²SCAN", "starting_structure": "a guess, made by putting other elements into another crystal's structure, with its cell estimated from like compounds, by learned potentials and a fit to DFT's volumes"}, "ground_state": {"method": "r²SCAN", "program": "dft", "energy_above_hull_meV_per_atom": 0, "band_gap_eV": 4.98, "band_gap_with_spin_orbit_eV": 4.98, "magnetic_order": "none"}, "notes_on_the_results": {"on_the_method": {"known_error": "In our tests on 19 crystals other than halides to which it gave over 6 eV, HSE06 missed the measured gap, mostly an edge of absorption, by 0.65 eV on average, and was usually too narrow."}}, "run_times": {"this_property": ["HSE06 single point with band energies (28 atoms, 16 k-points, bands at 2 k-points): 29 s on 32 vCPUs (Intel Xeon).", "HSE06 single point (28 atoms, 16 k-points): 32 s on 16 vCPUs (Intel Xeon).", "HSE06+SOC single point (28 atoms, 16 k-points): 5.1 min on 32 vCPUs (Intel Xeon).", "Together these used 3.1 vCPU-hours."]}}